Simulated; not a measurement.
{"formula": "Ru2CuAl3", "space_group": "Cmmm", "property": "Mössbauer parameters", "of": {"nucleus": "99Ru"}, "method": {"name": "r²SCAN", "program": "dft", "known_error": "In our tests its isomer shifts missed 11 measured ones by 0.06 mm/s on average, of a range of 1.9."}, "notes": ["The parameters are for atoms at rest. Velocities are for the γ ray of 89.4 keV. The coupling is eQVzz, for the excited level's tabulated quadrupole moment Q of +231 mb (Stone, IAEA, INDC(NDS)-0833, 2021).", "The isomer shift is against Ru metal, from the density at the nucleus by a straight line that is fitted to the measured shifts of 11 sites. Four of those are complex ions, which we calculated in salts of our own choice. We haven't compared this nucleus's calculated couplings with measured ones."], "caution": "Some of these results are doubtful; see the notes after them.", "values": {"sites": {"Ru": {"isomer_shift_mm_per_s": -0.45, "quadrupole_coupling_mm_per_s": 0.08, "Vzz_1e21_V_per_m2": 1.07, "asymmetry": 0.57, "Vzz_axis": "along b"}}}, "structure": {"cell": {"a": 4.127, "b": 12.504, "c": 3.049}, "sites": [["Ru", "4i", 0, 0.3411, 0], ["Cu", "2a", 0, 0, 0], ["Al", "2c", 0.5, 0, 0.5], ["Al", "4j", 0, 0.1737, 0.5]], "relaxed_in": "r²SCAN", "starting_structure": "a calculated one from the Alexandria database"}, "ground_state": {"method": "r²SCAN", "program": "dft", "energy_above_hull_meV_per_atom": 0, "magnetic_order": "none"}, "notes_on_the_results": {"notes": ["At Ru, a coarser mesh of k-points changes the quadrupole coupling by 0.01 mm/s.", "By Löwdin's projections, Ru's d orbitals hold 7.72 electrons, and dxy + dx²−y² − (dxz + dyz)/2 − dz² is −0.04, with z along the axis of Vzz. These counts move charge from anions to cations, so they compare only between sites with like neighbours, and to about 0.03 electron. A positive imbalance makes Vzz more positive, but uneven p orbitals, which aren't counted, often outweigh it."]}, "run_times": {"this_property": ["r²SCAN single point with electric field gradients (6 atoms, 5,100 k-points): 15 s on 16 vCPUs (AMD EPYC).", "r²SCAN single point with electric field gradients (6 atoms, 2,496 k-points): 27 s on 4 vCPUs (AMD EPYC).", "r²SCAN single point (6 atoms, 1,080 k-points): 12 s on 4 vCPUs (AMD EPYC).", "Together these used 6.6 vCPU-minutes."]}}